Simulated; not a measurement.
{"formula": "Zr3Pd", "space_group": "Cmcm", "property": "Bader charges", "method": {"name": "r²SCAN, with Bader's analysis of the density", "program": "our DFT code", "known_error": "In our tests on over 100 crystals, our DFT code's and VASP's mean charges of an element differed by 0.01 e in the median, and by about 0.3 e at most, in perchlorates, where our DFT code's match a calculation with all the electrons."}, "notes": ["Sites are numbered by element in the order of the structure's list, and are given only where an element's atoms differ by 0.05 e or more.", "A Bader charge is not an oxidation state: in a salt it's usually smaller, and in an alloy it also counts how the atoms share the space.", "Our own script averages the atoms' charges, and gives any maximum of the density on a bond between two like atoms of a non-metal or metalloid to those atoms.", "Electrons between the atoms, as in an electride, count as an atom's unless the density has a maximum there."], "caution": "The crystal's structure or ground state is in some doubt; see the notes after the results.", "structure": {"cell": {"a": 3.273, "b": 10.89, "c": 9.508}, "sites": [["Zr", "4c", 0, 0.0717, 0.25], ["Zr", "8f", 0, 0.3686, 0.0428], ["Pd", "4c", 0, 0.7775, 0.25]], "relaxed_in": "r²SCAN", "starting_structure": "a calculated one from the Alexandria database"}, "values": {"mean_charges_e": {"Zr": 0.64, "Pd": -1.93}, "charges_of_unlike_sites_e": {"Zr1": 0.89, "Zr2": 0.52}, "mean_basin_volumes_Å3": {"Zr": 20.0, "Pd": 24.6}}, "ground_state": {"method": "r²SCAN", "program": "our DFT code", "energy_above_hull_meV_per_atom": 25, "magnetic_order": "none"}, "notes_on_the_results": {"notes": ["The remaining notes are on the crystal's structure and ground state.", "Learned potentials relaxed some other structures of this formula and put them higher, and DFT didn't calculate them, so one may still be lower."]}, "run_times": {"this_property": ["Our DFT code, r²SCAN single point with Bader charges (8 atoms, 576 k-points): 39 s on 4 vCPUs (AMD EPYC)."]}}